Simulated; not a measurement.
{"formula": "ZnSO4", "space_group": "F-43m", "property": "elastic stiffness", "method": {"name": "r²SCAN, from the stresses under strains of about 1% with the atoms relaxed, at 0 K", "program": "dft", "known_error": "In our tests of r²SCAN on semiconductors and insulators without moments, the bulk modulus was typically 6% from the measured one (167 crystals), and the shear modulus 4%, mostly too high (57)."}, "notes": ["The constants are the independent ones, in Voigt's notation.", "The first three moduli are a polycrystal's, as Hill's means of Reuss's and Voigt's bounds, and they give the sound speeds and the Debye temperature. The hydrostatic bulk modulus is a single crystal's, in the limit of zero pressure. The minimum conductivity is Cahill's estimate of what vibrations alone would carry in the same solid fully disordered, at high temperature, and isn't the crystal's.", "An elastically stable crystal can still have unstable vibrations.", "The remaining notes are on the crystal's structure and ground state.", "A real form can lie above another if it is made at high pressure or temperature. DFT can also misrank two forms, as r²SCAN puts rutile above anatase, and hcp Co above bcc.", "The gap in r²SCAN is typically 20 to 30% too narrow, by our tests."], "caution": "Some of these results are doubtful; see the notes after them.", "structure": {"cell": {"a": 7.789}, "sites": [["Zn", "4a", 0, 0, 0], ["S", "4c", 0.25, 0.25, 0.25], ["O", "16e", 0.1414, 0.1414, 0.1414]], "relaxed_in": "r²SCAN", "starting_structure": "a calculated one from the Materials Project"}, "values": {"bulk_modulus_GPa": 78.6, "shear_modulus_GPa": 9.6, "young_modulus_GPa": 27.6, "poisson_ratio": 0.44, "elastically_stable": true, "elastic_constants_GPa": {"C11": 84.8, "C12": 75.5, "C44": 15.4}, "density_g_per_cm3": 2.27, "hydrostatic_bulk_modulus_GPa": 78.6, "bulk_modulus_bounds_GPa": [78.6, 78.6], "shear_modulus_bounds_GPa": [8.0, 11.1], "universal_anisotropy_index": 1.9, "bulk_over_shear_modulus": 8.22, "young_moduli_along_x_y_z_GPa": [13.7, 13.7, 13.7], "linear_compressibilities_along_x_y_z_per_TPa": [4.24, 4.24, 4.24], "longitudinal_sound_speed_km_per_s": 6.35, "transverse_sound_speed_km_per_s": 2.05, "mean_sound_speed_km_per_s": 2.34, "debye_temperature_K": 258, "minimum_lattice_thermal_conductivity_W_per_m_K": 0.8}, "measured": ["Measured on ZnSO4 (orthorhombic, Pnma): density 3.8 g/cm³ (298 K).", "Measured on ZnSO4 (zinkosite, Pnma): density 3.883 g/cm³ (298 K)."], "ground_state": {"method": "r²SCAN", "program": "dft", "energy_above_hull_meV_per_atom": 97, "magnetic_order": "none"}, "notes_on_the_results": {"notes": ["The crystal is so anisotropic that its polycrystal's shear modulus, and what follows from that, is only a rough guide.", "The remaining notes are on the crystal's structure and ground state.", "The crystal lies 97 meV per atom above another structure of this formula, one built by analogy with a form of MgSO₄, in space group Cmcm.", "Another structure of this formula, a measured one (COD 9009831) in space group Pnma, lies 94 meV per atom below the crystal."]}, "run_times": {"this_property": ["r²SCAN relaxation in a fixed cell for the elastic constants, 3 runs (6 atoms, 6×6×6 k-mesh): from 8 s (2 steps) to 29 s (5 steps) on 4 vCPUs (AMD EPYC), summing to 65 s."]}}